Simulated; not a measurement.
{"formula": "SrCO3", "space_group": "Pnma", "property": "point defect", "of": {"defect": "Li on Sr's site"}, "method": {"name": "DD-RSH-CAM supercell at one k-point, with the atoms held where r²SCAN left them after a search in PBEsol, and corrected for its size", "program": "VASP 6.6.1, with our DFT code for the band gap and the permittivities, and pydefect 0.10.1 for the correction", "known_error": "Four deep acceptors' levels were 0.4 to 1.2 eV deeper than measured."}, "notes": ["Charges from +1 to −1 were calculated, in a supercell of 80 atoms whose images lie 10.3 Å apart. There, at one mean-value k-point, away from Γ, VASP relaxed ten defect structures with PBEsol, and then, with r²SCAN, the best at each charge that the defect held. A relaxation stops, often at its first step in the second functional, once it is predicted to gain under 4 meV more in the first or 8 meV in the second, and that gain is counted. One that runs out of steps may have up to 50 meV left. The size correction (after Kumagai and Oba) uses a static permittivity of 6.3 to 7.9 by axis.", "Only the nearest neighbours are listed, so longer bonds may be left out.", "In our tests on nine oxides of Zn, Cd or main-group metals, DD-RSH-CAM's gap was always wider than the measured one, by 0.7 eV on average. So this gap may be too wide, and levels may lie nearer one edge or both than is given.", "The remaining notes are on the crystal's structure and ground state.", "The gap in r²SCAN is typically 20 to 30% too narrow, by our tests."], "caution": "Some of these results are doubtful; see the notes after them.", "values": {"host_band_gap_eV": 9.42, "stable_charges": [0, -1], "further_charges_may_be_stable": true, "transition_levels": [{"charges": "0/-1", "above_valence_band_eV": 2.56, "below_conduction_band_eV": 6.86}]}, "structure": {"cell": {"a": 5.987, "b": 5.114, "c": 8.434}, "sites": [["Sr", "4c", 0.2434, 0.25, 0.0837], ["C", "4c", 0.087, 0.25, 0.7416], ["O", "4c", 0.0963, 0.25, 0.5894], ["O", "8d", 0.0876, 0.0321, 0.8183]], "relaxed_in": "r²SCAN", "starting_structure": "a measured one from the Crystallography Open Database"}, "ground_state": {"method": "r²SCAN", "program": "our DFT code", "energy_above_hull_meV_per_atom": 0, "magnetic_order": "none"}, "notes_on_the_results": {"notes": ["VASP then ran DD-RSH-CAM on three of the defect's structures and on the perfect cell, with the atoms held. Those are the states that were stable in r²SCAN or might become so, and the hybrid hasn't tested any other charge. The valence-band top is the perfect cell's highest level, moved by r²SCAN's step from its k-point to the true top, and the gap of 9.4 eV is DD-RSH-CAM's by our DFT code. DD-RSH-CAM's share of exact exchange falls from 100% at short range to 38% at long range, which is the inverse of the crystal's electronic permittivity, and is half way between at 0.3 Å.", "As the Fermi level rises through the gap, the defect's charge goes from 0 to −1. (0/−1) lies 2.56 eV above the valence-band top and 6.86 eV below the conduction-band bottom. No positive state was found to be stable in the gap (but no starting structure put a second hole into the first one's distortion).", "Counting from the valence-band top, the study from r²SCAN's energies, in HSE06's gap of 6.4 eV, has (0/−1) at 1.85 eV. That puts (0/−1) 4.59 eV below HSE06's conduction-band bottom. That study's energy at a charge of 0 isn't plain r²SCAN's, whose self-interaction tends to spread a carrier. The trapped hole's energy is taken from its orbital, as calculated in the same structure without that carrier.", "At a charge of −1, it has 4 O at 2.08 to 2.18 Å and 2 C at 2.87 Å, where Sr had 9 O at 2.57 to 2.73 Å and 3 C at 3.05 Å (of which 1 C is now 4.03 Å away and 5 O are now 3.07 to 3.61 Å away), and lies 0.9 Å off the site. At a charge of 0, with one unpaired electron and 71% of the atoms' spin on one O, it has 4 O at 1.99 to 2.70 Å and 2 C at 2.63 to 2.79 Å, where Sr had 9 O at 2.57 to 2.73 Å and 3 C at 3.05 Å (of which 1 C is now 4.03 Å away and 5 O are now 2.78 to 3.77 Å away), and lies 1.0 Å off the site.", "At a charge of 0, DD-RSH-CAM leaves a force of 3.8 eV/Å, net of any in the perfect cell, on an atom, so that state might gain up to some tenths of an eV by relaxing. With self-interaction taken out, the study in r²SCAN traps a hole 1.85 eV from the valence-band top, at a charge of 0. Methods can differ by half an eV or more on such a carrier, even on one structure."]}, "run_times": {"this_property": ["Our DFT code, r²SCAN DFPT permittivity and Born charges with their ground state (20 atoms, 36 k-points, further k-points of its own for the field's response): 14 s on 16 vCPUs (AMD EPYC).", "Our DFT code, RPA@r²SCAN dielectric matrix at one q-point with its ground state (20 atoms, 2 k-points, 1,077 empty bands, 150 eV screening cutoff): 27 s on 16 vCPUs (Intel Xeon).", "Our DFT code, DD-RSH-CAM single point (20 atoms, 24 k-points): 53 s on 16 vCPUs (Intel Xeon).", "Our DFT code, DD-RSH-CAM's screened stand-in single point with band energies (20 atoms, 24 k-points, bands at 1 k-point): 27 s on 16 vCPUs (AMD EPYC).", "Our DFT code, r²SCAN single point (20 atoms, 36 k-points): 4 s on 4 vCPUs (AMD EPYC).", "Our DFT code, HSE06 single point with band energies (20 atoms, 24 k-points, bands at 1 k-point): 35 s on 16 vCPUs (Intel Xeon).", "Our DFT code, r²SCAN single point with band energies (20 atoms, 90 k-points, bands at 4 k-points): 10 s on 4 vCPUs (AMD EPYC).", "Our DFT code, r²SCAN DFPT Γ-point phonons, permittivity and Born charges with their ground state (20 atoms, 36 k-points, further k-points of its own for the field's response): 32 s on 16 vCPUs (AMD EPYC).", "pydefect, finite-size charge corrections, 23 runs: 2 to 5 s each on 4 vCPUs, summing to 63 s.", "Its runs, timed or not, include those on the perfect crystal, and the semilocal search for the defect's structures."]}}